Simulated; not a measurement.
{"formula": "PdCu5", "space_group": "Amm2", "property": "electric field gradients and quadrupole couplings", "method": {"name": "r²SCAN", "program": "our DFT code", "known_error": "In our tests on 74 crystals, 83 quadrupole couplings of various elements lay typically 10% from the measured ones, and within 25% four times in five, though small ones can be far off."}, "notes": ["The gradients are for atoms at rest. Vzz is the tensor's principal value of largest size. A coupling is the size of eQVzz/h, for the isotope's tabulated quadrupole moment Q (Stone, IAEA, INDC(NDS)-0833, 2021). A site's number counts its element's sites in the structure's order.", "The gradient at Pd is what is left of large parts that cancel. In our repeats of gradients over 0.3 × 10²¹ V/m² that passed our other checks, our DFT code's and VASP's sizes differed by over a quarter at 3 of 36 sites of Pd and 12 of 55 of Pt."], "caution": "Some of these results are doubtful; see the notes after them.", "structure": {"cell": {"a": 4.195, "b": 2.655, "c": 13.074}, "sites": [["Pd", "2a", 0, 0, 0], ["Cu", "2a", 0, 0, 0.3291], ["Cu", "2a", 0, 0, 0.6706], ["Cu", "2b", 0.5, 0, 0.2162], ["Cu", "2b", 0.5, 0, 0.5528], ["Cu", "2b", 0.5, 0, 0.8799]], "relaxed_in": "r²SCAN", "starting_structure": "a calculated one from the Alexandria database"}, "values": {"sites": {"Pd": {"Vzz_1e21_V_per_m2": -3.92, "asymmetry": 0.34, "isotope": "105Pd", "quadrupole_coupling_size_MHz": 62.6, "highest_NQR_line_MHz": 18.4}, "Cu1": {"Vzz_1e21_V_per_m2": -0.81, "asymmetry": 0.58, "Vzz_axis": "along c", "isotope": "63Cu", "quadrupole_coupling_size_MHz": 4.3, "highest_NQR_line_MHz": 2.27}, "Cu2": {"Vzz_1e21_V_per_m2": -0.96, "asymmetry": 0.73, "Vzz_axis": "along c", "isotope": "63Cu", "quadrupole_coupling_size_MHz": 5.13, "highest_NQR_line_MHz": 2.78}, "Cu3": {"Vzz_1e21_V_per_m2": 0.32, "asymmetry": 0.63, "Vzz_axis": "along c", "isotope": "63Cu", "quadrupole_coupling_size_MHz": 1.73, "highest_NQR_line_MHz": 0.919}, "Cu4": {"Vzz_1e21_V_per_m2": -1.88, "asymmetry": 0.81, "Vzz_axis": "along a", "isotope": "63Cu", "quadrupole_coupling_size_MHz": 9.98, "highest_NQR_line_MHz": 5.51}, "Cu5": {"Vzz_1e21_V_per_m2": -0.92, "asymmetry": 0.81, "Vzz_axis": "along a", "isotope": "63Cu", "quadrupole_coupling_size_MHz": 4.89, "highest_NQR_line_MHz": 2.7}}}, "ground_state": {"method": "r²SCAN", "program": "our DFT code", "energy_above_hull_meV_per_atom": 37, "magnetic_order": "none"}, "notes_on_the_results": {"notes": ["At Cu3, a coarser mesh of k-points changes the gradient by 14%.", "By Löwdin's projections, Cu2's d orbitals hold 9.80 electrons, and dxy + dx²−y² − (dxz + dyz)/2 − dz² is +0.01, with z along the axis of Vzz; Cu4's d orbitals hold 9.80 electrons, and dxy + dx²−y² − (dxz + dyz)/2 − dz² is +0.01, with z along the axis of Vzz; Cu5's d orbitals hold 9.81 electrons, and dxy + dx²−y² − (dxz + dyz)/2 − dz² is 0.00, with z along the axis of Vzz. These counts move charge from anions to cations, so they compare only between sites with like neighbours, and to about 0.03 electron. A positive imbalance makes Vzz more positive, but uneven p orbitals, which aren't counted, often outweigh it.", "At Pd, a coarser mesh of k-points may change the gradient by up to a quarter, or by 0.04 × 10²¹ V/m² where it is small.", "Where the asymmetry is near 1, Vzz's sign and axis say little.", "The remaining notes are on the crystal's structure and ground state.", "Another structure of this formula, one from Alexandria in space group Cmmm, lies 31 meV per atom below the crystal."]}, "run_times": {"this_property": ["Our DFT code, r²SCAN single point with electric field gradients (6 atoms, 5,500 k-points): 66 s on 16 vCPUs (Intel Xeon).", "Our DFT code, r²SCAN single point with electric field gradients (6 atoms, 2,560 k-points): 1.8 min on 4 vCPUs (Intel Xeon).", "Our DFT code, r²SCAN single point (6 atoms, 1,260 k-points): 93 s on 4 vCPUs (Intel Xeon).", "Together these used 31 vCPU-minutes."]}}